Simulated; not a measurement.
{"formula": "Ca2B2O5", "space_group": "P2_1/c", "property": "effective masses", "method": {"name": "r²SCAN without spin–orbit coupling or phonons, as the bare bands' conductivity masses, averaged over each edge's carriers at 300 K", "program": "The DFT code and BoltzTraP2 26.3.1", "known_error": "We have no test on bands as narrow as its holes', whose masses depend strongly on the functional, and whose real carriers often hop as small polarons, while in our tests the electrons' masses of 12 semiconductors were 8% off HSE06's."}, "notes": ["A carrier's mass is the harmonic mean over directions.", "The distance to the next band is the least at one k-point, among the states within 0.1 eV of the edge.", "Values are capped at 50 mₑ. A heavier mass is only rough, and the interpolation's noise can make it far too light.", "The remaining notes are on the crystal's structure and ground state.", "The gap in r²SCAN is typically 20 to 30% too narrow, by our tests."], "caution": "The crystal's structure or ground state is in some doubt; see the notes after the results.", "structure": {"cell": {"a": 7.188, "b": 5.171, "c": 11.499, "beta": 93.23}, "sites": [["Ca", "4e", 0.119, 0.0621, 0.3673], ["Ca", "4e", 0.3756, 0.6, 0.1656], ["B", "4e", 0.1626, 0.0608, 0.0886], ["B", "4e", 0.3449, 0.5762, 0.4042], ["O", "4e", 0.0914, 0.5824, 0.6747], ["O", "4e", 0.1439, 0.1805, 0.5712], ["O", "4e", 0.2702, 0.5954, 0.5147], ["O", "4e", 0.3546, 0.1473, 0.8441], ["O", "4e", 0.3932, 0.695, 0.857]], "relaxed_in": "r²SCAN", "starting_structure": "a measured one from the Crystallography Open Database"}, "values": {"electron_mass_mₑ": 0.54, "electron_masses_by_direction_mₑ": {"at 25° from [101]": 0.44, "along [10−1]": 0.56, "along b": 0.65}, "electron_density_of_states_mass_mₑ": 0.54, "effective_density_of_conduction_states_at_300_K_per_cm3": 9.8e+18, "conduction_bottom_at": "Γ", "distance_to_the_next_conduction_band_eV": 0.4, "hole_mass_mₑ": 3.6, "hole_masses_by_direction_mₑ": {"along b": 1.4, "at 9° from [10−1]": 12, "at 17° from [101]": "over 50"}, "hole_density_of_states_mass_mₑ": 6.2, "effective_density_of_valence_states_at_300_K_per_cm3": 3.9e+20, "valence_top_at": "Γ", "distance_to_the_next_valence_band_eV": 0.0}, "ground_state": {"method": "r²SCAN", "program": "dft", "energy_above_hull_meV_per_atom": 5, "magnetic_order": "none"}, "notes_on_the_results": {"notes": ["Holes, whose edge lies at Γ: 1.36 mₑ along b, 12.2 at 9° from [10−1] and 89 at 17° from [101], with a harmonic mean of 3.62. Their density-of-states mass, with all bands and valleys, is 6.21 mₑ. At the edge's own wavevector, the next band lies 0.07 eV lower. Among the states within 0.1 eV of the edge, that vertical distance falls to zero.", "The remaining notes are on the crystal's structure and ground state.", "The crystal lies 5 meV per atom above another structure of this formula, a measured one (COD 9017592) in space group P2_1/c too but with its atoms arranged differently."]}, "run_times": {"this_property": ["r²SCAN single point with band energies, 5 runs (36 atoms, 24 k-points): from 13 s (bands at 40 k-points) to 51 s (bands at 320 k-points) on 16 vCPUs (AMD EPYC), summing to 2.5 min.", "BoltzTraP2, band interpolation and Boltzmann transport (36 atoms, 8 bands, 403 irreducible k-points): 3 s on 4 vCPUs (AMD EPYC).", "Together these used 41 vCPU-minutes."]}}